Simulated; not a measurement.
{"formula": "C2H6BaN8O4", "space_group": "C2/c", "property": "electronic permittivity and Born charges", "method": {"name": "HSE06 perturbation theory, with the ions held, on the structure from r²SCAN+rVV10", "program": "dft", "known_error": "In our tests of HSE06 on 19 crystals without moments, the electronic permittivity was typically 2% from the measured one, and at worst 35% too low, but no tested crystal was molecular or hydrogen-bonded."}, "notes": ["The indices and the reflectance, at normal incidence, hold well below the gap and above the vibrations, and the polarisability is by Clausius and Mossotti's relation. A single permittivity is a mean over directions, and the single index and the reflectance follow from the mean electronic permittivity. The principal indices are listed lowest first, and the birefringence is their spread.", "Tensors have x along a and y in the plane of a and b, and a Born tensor is that of the atom at its site's listed position, with a row for each direction of the field. An element's sites are numbered in the structure's order.", "The structure's stability wasn't tested in HSE06.", "The remaining notes are on the crystal's structure and ground state.", "The gap in r²SCAN+rVV10 is typically 20 to 30% too narrow, by our tests."], "values": {"electronic_permittivity": 2.69, "refractive_index": 1.64, "principal_refractive_indices": [1.504, 1.688, 1.716], "birefringence": 0.212, "reflectance_below_the_gap": 0.059, "electronic_polarisability_Å3_per_formula_unit": 17.9, "electronic_permittivity_tensor": [[2.9, 0, 0.05], [0, 2.26, 0], [0.05, 0, 2.89]], "born_charges_e": [{"site": "Ba", "mean": 2.81, "tensor": [[3.07, 0, 0.06], [0, 2.56, 0], [0.08, 0, 2.78]]}, {"site": "C", "mean": 1.38, "tensor": [[2.81, -0.33, 0.6], [-0.18, 0.46, -0.05], [0.75, -0.05, 0.88]]}, {"site": "O1", "mean": -1.18, "tensor": [[-1.29, -0.06, -0.1], [-0.08, -1.01, -0.04], [-0.13, -0.06, -1.23]]}, {"site": "O2", "mean": -1.59, "tensor": [[-2.65, 0.13, -0.57], [0.15, -1.04, 0.05], [-0.58, 0.05, -1.07]]}, {"site": "N1", "mean": -0.29, "tensor": [[0.09, -0.22, -0.41], [-0.19, -0.19, -0.06], [-0.64, -0.14, -0.77]]}, {"site": "N2", "mean": -0.12, "tensor": [[-0.38, 0.08, 0.44], [0.13, -0.25, 0.1], [0.69, 0.12, 0.27]]}, {"site": "N3", "mean": -0.92, "tensor": [[-1.07, 0.23, 0.51], [-0.08, -0.42, -0.03], [-0.44, 0.16, -1.25]]}, {"site": "N4", "mean": -0.8, "tensor": [[-0.77, -0.08, -0.16], [-0.22, -0.3, 0.11], [0.74, 0.45, -1.32]]}, {"site": "H1", "mean": 0.57, "tensor": [[0.86, 0.19, -0.12], [0.16, 0.47, -0.09], [-0.04, -0.08, 0.38]]}, {"site": "H2", "mean": 0.61, "tensor": [[0.55, 0.22, 0.36], [0.17, 0.51, 0.26], [0.26, 0.28, 0.78]]}, {"site": "H3", "mean": 0.92, "tensor": [[0.32, 0.13, -0.57], [0.07, 0.49, -0.2], [-0.66, -0.46, 1.95]]}]}, "structure": {"cell": {"a": 15.451, "b": 6.156, "c": 9.143, "beta": 107.06}, "sites": [["Ba", "4e", 0, 0.1416, 0.25], ["C", "8f", 0.1931, 0.4619, 0.8533], ["O", "8f", 0.0101, 0.2451, 0.5673], ["O", "8f", 0.1077, 0.4836, 0.8116], ["N", "8f", 0.1644, 0.0228, 0.0072], ["N", "8f", 0.1678, 0.0971, 0.1413], ["N", "8f", 0.2461, 0.387, 0.7707], ["N", "8f", 0.25, 0.4878, 0.4921], ["H", "8f", 0.044, 0.3188, 0.9234], ["H", "8f", 0.0578, 0.3279, 0.6411], ["H", "8f", 0.2377, 0.4333, 0.5944]], "relaxed_in": "r²SCAN+rVV10", "starting_structure": "a measured one from the Crystallography Open Database"}, "ground_state": {"method": "r²SCAN+rVV10", "program": "dft", "energy_above_hull_meV_per_atom": 204, "magnetic_order": "none"}, "run_times": {"this_property": ["HSE06 single point (42 atoms, 9 k-points): 26 s on 16 vCPUs (Intel Xeon).", "HSE06 DFPT permittivity and Born charges with their ground state (42 atoms, 9 k-points, further k-points of its own for the field's response): 78 s on 16 vCPUs (AMD EPYC).", "Together these used 28 vCPU-minutes."]}}